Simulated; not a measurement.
{"formula": "Ba2Pd2Ag", "space_group": "C2/c", "property": "optical response and colour of a metal", "method": {"name": "r²SCAN", "program": "dft", "known_error": "In our tests on 21 metals, its reflectance near 633 nm missed the measured one by 4 percentage points in the median, but by 19 to 28 in copper, TiN and AuAl₂, and in an earlier test by 38 in VN."}, "notes": ["The spectrum is that of independent particles, without local fields or spin–orbit coupling. The free electrons' damping isn't calculated, but taken as 0.1 eV. The transitions between bands are smeared by 0.1 eV, and their lifetimes, which would smooth peaks and dips, are left out.", "A reflectance is a flat surface's at normal incidence, and the colour is that of its mirror reflection in daylight. They and ε are means over polarisations. The film is free-standing and has that mean ε, and the sunlight is AM1.5G. The sphere is far smaller than the wavelength, and a value for a range is a mean over photon energy.", "r²SCAN puts the filled d bands of Ag too high, so any transitions from them begin too low, in a true metal by some tenths of an eV.", "The lowest plasmon is taken as the first energy at which ε₁ rises through zero with an ε₂ under 2, or under 5 if that zero is sharp. The strongest peak of energy loss can lie far higher."], "structure": {"cell": {"a": 10.236, "b": 6.061, "c": 8.914, "beta": 104.13}, "sites": [["Ba", "8f", 0.15, 0.1438, 0.1521], ["Pd", "8f", 0.1308, 0.3675, 0.5041], ["Ag", "4e", 0, 0.639, 0.25]], "relaxed_in": "r²SCAN", "starting_structure": "a calculated one from the Alexandria database"}, "values": {"unscreened_plasma_energy_of_free_electrons_eV": 2.54, "least_unscreened_plasma_energy_over_polarisations_eV": 1.98, "polarisation_of_plasmon_and_onset": "in the direction in which the crystal conducts best", "lowest_plasmon_eV": 7.27, "interband_onset_eV": null, "reflectance_percent": {"450 nm": 41, "550 nm": 42, "633 nm": 45, "650 nm": 45}, "permittivity_at_633_nm": {"ε1": 2.0, "ε2": 13}, "interband_ε2": {"0.5 eV": 32, "0.75 eV": 29, "1 eV": 24, "1.25 eV": 19, "1.5 eV": 15, "2 eV": 12, "3 eV": 9.8, "5 eV": 4.6}, "colour_CIELAB": {"L*": 71, "a*": 2, "b*": 2, "C*": 2}, "sunlight_absorbed_by_an_opaque_piece_percent": 52, "daylight_through_a_10_nm_film_percent": 37, "width_of_hyperbolic_range_eV": 0.0, "absorption_of_a_small_sphere_in_water_um2_per_um3": {"400 to 700 nm": 20, "700 to 1350 nm": 7.4}, "mean_interband_ε2_from_800_to_2500_nm": 23}, "ground_state": {"method": "r²SCAN", "program": "dft", "energy_above_hull_meV_per_atom": 16, "magnetic_order": "none"}, "notes_on_the_results": {"notes": ["The free electrons' plasma energy is 2.54 eV (3.1 at 13° from a, 2.4 along b and 2.0 at 28° from c). The plasmon is given for light polarised in the direction in which the crystal conducts best. That polarisation's ε₁ first rises through zero at 0.65 eV, but with an ε₂ of 34 that is too damped to count as a plasmon. The lowest zero that is sharp, or has little loss, is the plasmon at 7.27 eV.", "For light polarised in the direction in which the crystal conducts best, the ε₂ of the transitions between bands is already over 1 at 0.3 eV, the lowest energy that is looked at, so no onset is given. A clear window, in which it stays under 1 just above the plasmon, is looked for only where the plasmon lies under 5 eV.", "At 633 nm, by axis, ε is −2.7 + 11i at 27° from c, 3.9 + 14i along b and 4.9 + 13i at 41° from a. Depending on the polarisation, the reflectance runs from 42 to 49%, a contrast of 7 points.", "The absorption of a small sphere of it in water has no strong, clear peak between 0.5 and 5 eV, but rises to 100 μm² per μm³ by 5 eV. The sphere's plasmon needs ε₁ near −3.5 and a small ε₂.", "From 0.85 eV to 4.02 eV, ε₁ is negative for one polarisation and positive for another, and that is the widest of several such stretches. But to count as hyperbolic it has to be larger in size than ε₂ in both, and no such range is 0.05 eV wide. Within that stretch it comes nearest at 1.51 eV, where ε is −8.4 + 18i at 31° from c and 6.7 + 14i along b."]}, "run_times": {"this_property": ["r²SCAN single point with independent-particle optics (10 atoms, 240 k-points, 190 bands, k·p interpolation between the k-points): 68 s on 16 vCPUs (AMD EPYC)."]}}